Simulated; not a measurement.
{"formula": "CaMg4Ga", "space_group": "Pmma", "property": "optical response and colour of a metal", "method": {"name": "r²SCAN", "program": "dft", "known_error": "In our tests on 21 metals, its reflectance near 633 nm missed the measured one by 4 percentage points in the median, but by 19 to 28 in copper, TiN and AuAl₂, and in an earlier test by 38 in VN."}, "notes": ["The spectrum is that of independent particles, without local fields or spin–orbit coupling. The free electrons' damping isn't calculated, but taken as 0.1 eV. The transitions between bands are smeared by 0.1 eV, and their lifetimes, which would smooth peaks and dips, are left out.", "A reflectance is a flat surface's at normal incidence, and the colour is that of its mirror reflection in daylight. They and ε are means over polarisations. The film is free-standing and has that mean ε, and the sunlight is AM1.5G. The sphere is far smaller than the wavelength, and a value for a range is a mean over photon energy.", "The lowest plasmon is taken as the first energy at which ε₁ rises through zero with an ε₂ under 2, or under 5 if that zero is sharp. The strongest peak of energy loss can lie far higher. Over 8 eV ε₁ often grazes zero, so the plasmon can be many eV wide, and another zero could have counted. Its energy hasn't been tested against measurement."], "structure": {"cell": {"a": 8.489, "b": 4.423, "c": 7.752}, "sites": [["Ca", "2e", 0.25, 0, 0.3909], ["Mg", "2a", 0, 0, 0], ["Mg", "2f", 0.25, 0.5, 0.0436], ["Mg", "4j", 0.0609, 0.5, 0.6953], ["Ga", "2e", 0.25, 0, 0.7848]], "relaxed_in": "r²SCAN", "starting_structure": "a calculated one from the Alexandria database"}, "values": {"unscreened_plasma_energy_of_free_electrons_eV": 4.06, "least_unscreened_plasma_energy_over_polarisations_eV": 3.26, "polarisation_of_plasmon_and_onset": "along a", "lowest_plasmon_eV": 11.04, "interband_onset_eV": null, "reflectance_percent": {"450 nm": 76, "550 nm": 73, "633 nm": 74, "650 nm": 73}, "permittivity_at_633_nm": {"ε1": -20, "ε2": 26}, "interband_ε2": {"0.5 eV": 35, "0.75 eV": 34, "1 eV": 43, "1.25 eV": 54, "1.5 eV": 47, "2 eV": 24, "3 eV": 6.9, "5 eV": 2.4}, "plasmonic_quality_−ε1/ε2_at_633_nm": 0.75, "colour_CIELAB": {"L*": 89, "a*": 1, "b*": -2, "C*": 2}, "sunlight_absorbed_by_an_opaque_piece_percent": 29, "daylight_through_a_10_nm_film_percent": 18, "width_of_hyperbolic_range_eV": 0.0, "absorption_of_a_small_sphere_in_water_um2_per_um3": {"400 to 700 nm": 11, "700 to 1350 nm": 2.9}, "mean_interband_ε2_from_800_to_2500_nm": 43}, "ground_state": {"method": "r²SCAN", "program": "dft", "energy_above_hull_meV_per_atom": 36, "magnetic_order": "none"}, "notes_on_the_results": {"notes": ["The free electrons' plasma energy is 4.06 eV (4.7 along a, 4.1 along b and 3.3 along c). The plasmon is given for light polarised along a, where the crystal conducts best. That polarisation's ε₁ first rises through zero at 0.83 eV, but with an ε₂ of 41 that is too damped to count as a plasmon. The lowest zero that is sharp, or has little loss, is the plasmon at 11.04 eV.", "Up to 8 eV, the mean ε₂ of the transitions between bands has a local peak of 55 at 1.3 eV. For light polarised along a, the ε₂ of the transitions between bands is already over 1 at 0.3 eV, the lowest energy that is looked at, so no onset is given. A clear window, in which it stays under 1 just above the plasmon, is looked for only where the plasmon lies under 5 eV.", "At 633 nm, depending on the polarisation, it reflects 77% along a, 73% along b and 71% along c, a contrast of 6 points.", "The absorption of a small sphere of it in water has no strong, clear peak between 0.5 and 5 eV, but rises to 222 μm² per μm³ by 5 eV. The sphere's plasmon needs ε₁ near −3.5 and a small ε₂.", "From 0.53 eV to 0.83 eV, ε₁ is negative for one polarisation and positive for another, and that is the widest of several such stretches. But to count as hyperbolic it has to be larger in size than ε₂ in both, and no such range is 0.05 eV wide. Within that stretch it comes nearest at 0.73 eV, where ε is −14 + 41i along a, 4.3 + 28i along b and 14 + 45i along c."]}, "run_times": {"this_property": ["r²SCAN single point with independent-particle optics (12 atoms, 224 k-points, 112-point k-mesh for the optics, 157 bands, k·p interpolation between the k-points): 1.9 min on 4 vCPUs (AMD EPYC)."]}}